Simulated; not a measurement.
{"formula": "AlTi4N3", "space_group": "P6_3/mmc", "property": "relaxed structure and ground state", "method": {"name": "AM05", "program": "VASP 6.6.1", "in_general": "The crystal is relaxed with density functional theory in VASP, a plane-wave PAW code, using AM05, a GGA functional, with spin. DFT starts from a learned potential's guess (PET-MAD or PET-OMat) where that lies near the starting structure, and from the starting structure too where the guess goes far. A few collinear magnetic orders are tried wherever a moment survives, and the relaxation keeps the starting symmetry unless such an order lowers it. All this is at 0 K, for perfectly ordered crystals, without zero-point energy, spin–orbit coupling, a Hubbard U or long-range dispersion forces. VASP gives the energies, forces and stresses, and our own optimiser moves the atoms and the cell, with the stress corrected for the finite cutoff.", "caveats": ["H₂ and N₂ may have been run in smaller boxes in this functional, which moves their energies by about 4 and 3 meV per atom."]}, "structure": {"cell": {"a": 2.958, "c": 23.274}, "sites": [["Al", "2c", "1/3", "2/3", 0.25], ["Ti", "4e", 0, 0, 0.1539], ["Ti", "4f", "1/3", "2/3", 0.0538], ["N", "2a", 0, 0, 0], ["N", "4f", "1/3", "2/3", 0.6053]], "relaxed_in": "AM05", "starting_structure": "a measured one from the Crystallography Open Database", "before_relaxation": {"space_group": "P6_3/mmc", "cell": {"a": 2.991, "c": 23.396}, "sites": [["Al", "2c", "1/3", "2/3", 0.25], ["Ti", "4e", 0, 0, 0.1547], ["Ti", "4f", "1/3", "2/3", 0.0542], ["N", "2a", 0, 0, 0], ["N", "4f", "1/3", "2/3", 0.605]]}}, "values": {"volume_Å3_per_atom": 11.02, "density_g_per_cm3": 4.91, "formation_energy_eV_per_atom": -1.557, "band_gap_eV": 0.0, "magnetic_order": "none"}, "measured": ["Measured at an unlisted temperature: a = 2.991 Å and c = 23.396 Å (Rawn et al., Materials Research Bulletin 35, 1785, 2000; COD 1526338). The relaxed volume is 2.7% smaller. In the measured cell, the relaxed fractional coordinates put every atom within 0.02 Å of its measured place."], "notes_on_the_results": {"notes": ["Relaxed AlTi₄N₃: space group P6_3/mmc, 16 atoms in the primitive cell, 11.02 Å³ per atom, 4.91 g/cm³", "Neighbours: Al has 6 Ti at 2.81 Å and 6 Al at 2.96 Å [anticuboctahedron]. Ti1 has 3 N at 2.05 Å, 3 Al at 2.81 Å and 9 Ti (3 at 2.89 and 6 at 2.96 Å). Ti2 has 6 N (3 at 2.09 and 3 at 2.12 Å) and 12 Ti (3 at 2.89, 6 at 2.96 and 3 at 3.03 Å) [TiN₆ octahedron]. N1 has 6 Ti at 2.12 Å. N2 has 6 Ti (3 at 2.05 and 3 at 2.09 Å).", "Formation energy: −1.557 eV per atom, from fcc Al (space group Fm-3m), ω-Ti (space group P6/mmm; AM05 puts this form 16 meV per atom lower than hcp Ti) and N₂ molecules.", "Magnetism: no moments. No lower state came from starting with parallel spins.", "Band gap (AM05): none, as the valence and conduction bands overlap, by at least 0.35 eV. The density of states at the Fermi level, averaged over about 0.1 eV, is 0.15 per eV per atom."]}, "run_times": {"this_calculation": ["VASP, AM05 single point, 4 runs (16 atoms): from 42 s (36 k-points, spin-polarised, light settings) to 79 s (242 k-points, spin-polarised, light settings) on 32 vCPUs, summing to 4.0 min.", "The learned potential PET-OMat, finite-difference Hessian to precondition DFT's relaxation, 2 runs (16 atoms): 10 to 15 s each on 4 vCPUs.", "VASP, AM05 relaxation, 2 runs (16 atoms): 3.4 min (200 k-points, 4 steps) and 4.4 min (338 k-points, 3 steps) on 32 vCPUs.", "VASP, AM05 single point with band energies (16 atoms, 338 k-points, bands at 403 k-points): 10 min on 32 vCPUs (AMD EPYC).", "Together these used 12 vCPU-hours."]}}